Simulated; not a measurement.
{"formula": "La4N2Te2Se", "space_group": "C2/m", "property": "electronic permittivity and Born charges", "method": {"name": "HSE06 perturbation theory, with the ions held, on the structure from r²SCAN+rVV10", "program": "dft", "known_error": "In our tests of HSE06 on 19 crystals without moments, the electronic permittivity was typically 2% from the measured one, and at worst 35% too low."}, "notes": ["The indices and the reflectance, at normal incidence, hold well below the gap and above the vibrations, and the polarisability is by Clausius and Mossotti's relation. A single permittivity is a mean over directions, and the single index and the reflectance follow from the mean electronic permittivity. The principal indices are listed lowest first, and the birefringence is their spread.", "Tensors have x along a and y in the plane of a and b, and a Born tensor is that of the atom at its site's listed position, with a row for each direction of the field. An element's sites are numbered in the structure's order.", "The structure's stability wasn't tested in HSE06.", "The values leave out spin–orbit coupling.", "The remaining notes are on the crystal's structure and ground state.", "Without spin–orbit coupling, a narrow gap in r²SCAN+rVV10 of a compound of Sb, Te, Hg or Tl can be too wide as well as too narrow."], "caution": "Some of these results are doubtful; see the notes after them.", "values": {"electronic_permittivity": 7.29, "refractive_index": 2.7, "principal_refractive_indices": [2.643, 2.711, 2.748], "birefringence": 0.105, "reflectance_below_the_gap": 0.211, "electronic_polarisability_Å3_per_formula_unit": 39.7, "electronic_permittivity_tensor": [[7.4, 0, 0.25], [0, 7.35, 0], [0.25, 0, 7.13]], "born_charges_e": [{"site": "La1", "mean": 4.06, "tensor": [[4.4, 0, 0.07], [0, 4.3, 0], [0.14, 0, 3.5]]}, {"site": "La2", "mean": 4.03, "tensor": [[4.07, 0, 0.6], [0, 3.62, 0], [0.54, 0, 4.39]]}, {"site": "N", "mean": -4.04, "tensor": [[-4.38, 0, -1.05], [0, -3.77, 0], [-1.0, 0, -3.96]]}, {"site": "Te", "mean": -2.68, "tensor": [[-2.66, 0, -0.01], [0, -2.78, 0], [-0.08, 0, -2.6]]}, {"site": "Se", "mean": -2.74, "tensor": [[-2.85, 0, 0.8], [0, -2.71, 0], [0.8, 0, -2.67]]}]}, "structure": {"cell": {"a": 16.084, "b": 4.196, "c": 7.754, "beta": 110.34}, "sites": [["La", "4i", 0.2117, 0, 0.155], ["La", "4i", 0.4591, 0, 0.2396], ["N", "4i", 0.3265, 0, 0.0234], ["Te", "4i", 0.1318, 0, 0.5354], ["Se", "2a", 0, 0, 0]], "relaxed_in": "r²SCAN+rVV10", "starting_structure": "a calculated one from the Alexandria database"}, "ground_state": {"method": "r²SCAN+rVV10", "program": "dft", "energy_above_hull_meV_per_atom": 5, "magnetic_order": "none"}, "notes_on_the_results": {"notes": ["Where the gap without exact exchange is narrow or closed, as it is here, HSE06's electronic permittivity can be far off."]}, "run_times": {"this_property": ["HSE06 single point (9 atoms, 36 k-points): 15 s on 16 vCPUs (Intel Xeon).", "HSE06 DFPT permittivity and Born charges with their ground state (9 atoms, 36 k-points, 288-point k-mesh for the field's response in a reduced basis, 432-point k-mesh for the sum of the electric susceptibility, 12-point k-mesh for the exact exchange in that response): 29 min on 32 vCPUs (Intel Xeon).", "Together these used 15 vCPU-hours."]}}